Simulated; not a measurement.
{"material": "amorphous Zn₇₃Ga₁₃Mg₈W₆ oxide", "family": "amorphous oxide semiconductors", "design": {"base": "Zn", "second": "Ga", "second_percent": 13, "third": "W", "third_percent": 6, "fourth": "Mg", "fourth_percent": 8}, "nominal_atomic_percent": {"Ga": 5.95, "Mg": 3.66, "O": 54.23, "W": 2.75, "Zn": 33.41}, "method": "One cell of this glass, which learned potentials quenched from the melt and DFT then relaxed. One cell's values scatter about the glass's. Springs kept the hot anions from pairing. So fast a quench leaves more disorder than a real glass has, and the composition may really crystallise or unmix. VASP then calculated the cells in r²SCAN+rVV10 at one k-point, without spin. A cell counts as relaxed if no force is over 0.15 eV/Å. A learned potential proposes how the ions follow a strain or a field, and directions in which it slides are pinned. That can leave one cell's modulus a fifth too high. The moduli are Voigt's averages, an upper bound. Neighbours are counted within 1.32 times the cation's usual distance to its three nearest anions, and their means are over the cations. The mean bond length averages each kind of bond's median. The formation energy is from the elements' crystals and molecules, whose runs had their own cutoff and k-meshes, with no correction. The electrons' responses are plain r²SCAN's. The spectrum is of independent electrons on a finer mesh, with the empty bands raised by HSE06's shift. Tauc's line is fitted where α is 30,000 to 200,000 per cm, and no gap is given where it ends well below the cells' lowest transitions. The index is at 633 nm, from ε∞ in a finite field, with that spectrum's dispersion.", "check_against_measurements": {"summary": "Against measurements on dense films and bulk glasses of oxides and oxynitrides, this method's mean error, and its root-mean-square error in a change, were: density 1% low and 5% (45 cases); Young's modulus 18% low and 21% (29 cases); index 1% high and 3% (34 cases); dielectric constant κ 3% low and 37% (76 cases); Tauc gap 13% low and 23% (31 cases, and 1 with no value). Over amorphous materials of all sorts, they were 1% high and 2% for 50 bond lengths, and 1% high and 13% for 53 coordination numbers. No formation energy or thermal conductivity was compared.", "properties": {"density": {"bar": "met", "least_change_taken_as_resolved": "12%"}, "Young's modulus": {"bar": "missed, with an error in a change of 21% (23% among films), against a bar of 11% and 64% for predicting no change", "least_change_taken_as_resolved": "26%"}, "refractive index": {"bar": "missed, with an error in a change of 4.1% among films, against a bar of 3.5% and 19% for predicting no change", "least_change_taken_as_resolved": "7%"}, "dielectric constant κ": {"bar": "missed, with an error in a change of 37% (45% among films), against a bar of 15% and 90% for predicting no change", "least_change_taken_as_resolved": "57%"}, "mean bond length": {"bar": "missed, with an error in a change of 2.7% among films, against a bar of 2% and 22% for predicting no change", "least_change_taken_as_resolved": "4%"}, "mean coordination number": {"bar": "missed, with an error in a change of 13% (15% among films), against a bar of 10% and 69% for predicting no change", "least_change_taken_as_resolved": "17%"}}}, "atoms_in_the_cell": {"Ga": 6, "Mg": 3, "O": 55, "W": 3, "Zn": 34}, "density_g_per_cm3": 5.577, "youngs_modulus_gpa": 92.277, "mean_coordination": 4.283, "mean_bond_length_angstrom": 1.963, "formation_energy_ev_per_atom": -1.787, "bulk_modulus_gpa": 94.168, "shear_modulus_gpa": 34.517, "failures": [], "structure_from_the_learned_potential": {"cubic_cell_side_angstrom": 10.824, "positions_angstrom": {"Ga": [[4.257, 3.149, 0.163], [1.872, 3.137, 2.377], [0.581, 4.723, 7.008], [10.411, 2.172, 4.483], [7.994, 7.495, 9.391], [4.169, 0.077, 0.937]], "Mg": [[0.453, 7.199, 9.498], [0.817, 10.28, 8.624], [4.94, 3.561, 3.508]], "O": [[10.431, 7.884, 0.41], [9.948, 0.276, 7.968], [6.656, 3.906, 2.308], [3.773, 7.963, 6.497], [10.777, 3.804, 8.545], [1.256, 5.772, 10.597], [0.977, 6.568, 7.622], [7.493, 10.202, 7.158], [3.24, 3.964, 9.681], [0.828, 2.922, 0.811], [0.474, 2.809, 5.993], [7.197, 0.565, 9.908], [6.096, 2.989, 10.704], [1.587, 4.498, 3.629], [7.935, 3.307, 8.069], [10.203, 6.665, 2.875], [2.624, 10.163, 1.629], [1.811, 1.196, 8.517], [1.084, 1.792, 3.385], [4.596, 5.515, 3.959], [8.589, 4.092, 0.275], [5.393, 5.151, 7.185], [2.477, 4.547, 6.786], [5.376, 10.609, 5.647], [8.751, 1.206, 1.566], [8.058, 8.875, 10.581], [3.638, 3.255, 1.896], [10.113, 5.362, 5.865], [7.186, 5.785, 9.751], [9.42, 6.719, 8.609], [5.121, 8.301, 2.984], [6.337, 8.018, 5.806], [2.64, 6.837, 1.748], [7.39, 6.406, 1.54], [1.66, 7.485, 4.587], [5.027, 2.163, 7.696], [7.297, 6.007, 4.383], [8.082, 9.05, 2.989], [9.57, 3.491, 3.432], [6.458, 3.15, 4.994], [3.795, 2.448, 4.626], [2.846, 10.087, 4.596], [3.822, 6.831, 9.17], [5.631, 0.509, 1.951], [4.628, 10.009, 8.201], [5.099, 5.27, 0.522], [0.139, 9.732, 2.726], [4.661, 9.288, 0.111], [6.441, 8.139, 8.504], [1.227, 9.43, 6.782], [3.613, 1.356, 10.568], [0.062, 0.122, 10.509], [9.447, 0.664, 4.712], [1.648, 8.841, 9.641], [9.55, 8.498, 5.542]], "W": [[6.895, 4.844, 0.729], [2.39, 8.752, 5.645], [5.943, 9.443, 6.883]], "Zn": [[6.3, 9.739, 2.752], [3.512, 8.754, 9.413], [6.324, 9.644, 10.022], [0.654, 6.573, 1.427], [3.223, 5.943, 0.001], [7.803, 4.147, 3.974], [6.692, 2.127, 8.904], [6.831, 3.834, 6.7], [0.056, 1.949, 7.732], [10.642, 8.247, 3.876], [1.676, 0.006, 3.193], [6.989, 1.468, 0.92], [8.813, 7.951, 1.458], [1.507, 1.387, 10.497], [9.065, 0.049, 9.919], [3.707, 0.952, 8.483], [7.996, 7.792, 4.573], [2.829, 5.997, 3.476], [5.95, 6.603, 2.957], [8.935, 4.604, 9.067], [2.278, 3.236, 5.268], [9.253, 10.726, 2.886], [0.744, 9.442, 0.711], [3.973, 3.821, 7.84], [10.537, 5.173, 4.008], [3.649, 8.433, 1.815], [10.059, 7.106, 6.764], [5.159, 1.714, 5.68], [9.335, 10.387, 6.286], [5.603, 6.304, 8.735], [5.593, 6.13, 5.529], [2.867, 6.376, 7.568], [9.698, 2.856, 1.438], [1.247, 4.009, 9.97]]}}, "structure_relaxed_by_dft": {"cubic_cell_side_angstrom": 10.727, "positions_angstrom": {"Ga": [[4.234, 3.18, 0.111], [1.849, 3.133, 2.331], [0.585, 4.643, 6.906], [10.27, 2.155, 4.439], [7.96, 7.474, 9.339], [4.155, 0.136, 0.985]], "Mg": [[0.461, 7.11, 9.431], [0.776, 10.183, 8.569], [4.905, 3.474, 3.453]], "O": [[10.301, 7.781, 0.415], [9.823, 0.239, 7.927], [6.592, 3.805, 2.24], [3.836, 7.802, 6.365], [10.679, 3.763, 8.466], [1.252, 5.688, 10.534], [1.001, 6.468, 7.563], [7.344, 10.277, 7.135], [3.238, 3.937, 9.488], [0.832, 2.887, 0.768], [0.442, 2.776, 5.947], [7.076, 0.563, 9.874], [6.071, 3.01, 10.534], [1.549, 4.488, 3.581], [7.947, 3.234, 7.949], [10.025, 6.642, 2.873], [2.576, 10.135, 1.612], [1.772, 1.19, 8.433], [1.07, 1.803, 3.38], [4.565, 5.418, 3.914], [8.548, 4.093, 0.259], [5.403, 5.076, 7.118], [2.49, 4.481, 6.641], [5.514, 10.363, 5.273], [8.688, 1.138, 1.433], [7.997, 8.828, 10.561], [3.615, 3.224, 1.854], [9.972, 5.308, 5.818], [7.136, 5.754, 9.641], [9.364, 6.675, 8.54], [4.964, 8.244, 3.107], [6.408, 7.883, 5.838], [2.584, 6.823, 1.749], [7.284, 6.362, 1.539], [1.64, 7.435, 4.541], [5.042, 2.08, 7.534], [7.239, 5.921, 4.331], [7.883, 9.006, 3.039], [9.478, 3.453, 3.335], [6.421, 3.049, 4.892], [3.769, 2.317, 4.545], [2.855, 10.045, 4.585], [3.802, 6.806, 9.078], [5.548, 0.578, 2.084], [4.479, 9.923, 7.924], [5.024, 5.237, 0.506], [0.113, 9.668, 2.701], [4.581, 9.239, 0.111], [6.391, 8.147, 8.446], [1.299, 9.302, 6.786], [3.63, 1.36, 10.439], [0.084, 0.115, 10.443], [9.265, 0.674, 4.656], [1.617, 8.747, 9.582], [9.486, 8.456, 5.528]], "W": [[6.836, 4.802, 0.694], [2.435, 8.667, 5.6], [5.902, 9.351, 6.787]], "Zn": [[6.047, 9.807, 3.27], [3.472, 8.721, 9.278], [6.267, 9.545, 10.024], [0.608, 6.488, 1.445], [3.196, 5.955, 0.016], [7.731, 4.094, 3.882], [6.685, 2.066, 8.775], [6.83, 3.751, 6.582], [10.686, 1.922, 7.695], [10.563, 8.207, 3.871], [1.657, 0.024, 3.192], [6.863, 1.484, 0.968], [8.697, 7.895, 1.533], [1.549, 1.338, 10.431], [8.951, 0.08, 10.096], [3.657, 0.991, 8.364], [7.98, 7.678, 4.534], [2.818, 5.965, 3.464], [5.874, 6.599, 2.937], [8.875, 4.588, 8.954], [2.251, 3.115, 5.178], [9.084, 10.607, 2.853], [0.744, 9.322, 0.73], [3.991, 3.742, 7.67], [10.407, 5.135, 3.97], [3.605, 8.408, 1.813], [10.012, 7.059, 6.71], [5.184, 1.57, 5.54], [9.195, 10.32, 6.249], [5.567, 6.277, 8.63], [5.539, 6.066, 5.475], [2.888, 6.265, 7.485], [9.631, 2.809, 1.361], [1.282, 3.953, 9.83]]}}, "run_times": ["melt and quench on the learned potential PET-MAD-S 1.6 (with VASP's single points, to correct its pressure), 6 runs (97 to 103 atoms): 2,082 to 6,724 s each on 16 vCPUs (AMD EPYC, Intel Xeon).", "r²SCAN+rVV10 relaxation in VASP, 6 runs (97 to 103 atoms): 782 to 2,458 s each on 16 vCPUs (AMD EPYC, Intel Xeon).", "r²SCAN response to a field in VASP, 4 runs (97 to 103 atoms): 2,026 to 5,129 s each on 16 vCPUs (AMD EPYC, Intel Xeon).", "r²SCAN+rVV10 force constants in VASP, 4 runs (97 to 103 atoms): 1,157 to 1,601 s each on 16 vCPUs (AMD EPYC, Intel Xeon).", "r²SCAN+rVV10 elastic constants in VASP, 6 runs (97 to 103 atoms): 1,834 to 3,384 s each on 16 vCPUs (AMD EPYC, Intel Xeon).", "HSE06 levels in VASP, 4 runs (97 to 103 atoms): 337 to 474 s each on 16 vCPUs (AMD EPYC).", "r²SCAN optical spectrum in VASP, 4 runs (97 to 103 atoms): 1,301 to 2,092 s each on 16 vCPUs (AMD EPYC, Intel Xeon)."]}